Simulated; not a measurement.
{"formula": "La2MgPd3Si4", "space_group": "P-4m2", "property": "Bader charges", "method": {"name": "r²SCAN, with Bader's analysis of the density", "program": "our DFT code", "known_error": "In our tests on over 100 crystals, our DFT code's and VASP's mean charges of an element differed by 0.01 e in the median, and by about 0.3 e at most, in perchlorates, where our DFT code's match a calculation with all the electrons."}, "notes": ["Sites are numbered by element in the order of the structure's list, and are given only where an element's atoms differ by 0.05 e or more.", "A Bader charge is not an oxidation state: in a salt it's usually smaller, and in an alloy it also counts how the atoms share the space.", "Our own script averages the atoms' charges, and gives any maximum of the density on a bond between two like atoms of a non-metal or metalloid to those atoms.", "Electrons between the atoms, as in an electride, count as an atom's unless the density has a maximum there."], "values": {"mean_charges_e": {"La": 1.56, "Mg": 1.56, "Pd": -1.14, "Si": -0.31}, "charges_of_unlike_sites_e": {"Pd1": -1.02, "Pd2": -1.2, "Si1": 0.32, "Si2": 0.33, "Si3": -0.95}, "mean_basin_volumes_Å3": {"La": 21.4, "Mg": 6.0, "Pd": 21.6, "Si": 19.1}}, "structure": {"cell": {"a": 4.267, "c": 10.43}, "sites": [["La", "2g", 0, 0.5, 0.2599], ["Mg", "1a", 0, 0, 0], ["Pd", "1b", 0.5, 0.5, 0], ["Pd", "2g", 0, 0.5, 0.6146], ["Si", "1c", 0.5, 0.5, 0.5], ["Si", "1d", 0, 0, 0.5], ["Si", "2g", 0, 0.5, 0.8529]], "relaxed_in": "r²SCAN", "starting_structure": "a calculated one from the Alexandria database"}, "ground_state": {"method": "r²SCAN", "program": "our DFT code", "energy_above_hull_meV_per_atom": 37, "magnetic_order": "none"}, "run_times": {"this_property": ["Our DFT code, r²SCAN single point with Bader charges (10 atoms, 486 k-points): 37 s on 4 vCPUs (AMD EPYC)."]}}